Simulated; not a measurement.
{"formula": "TlAlS2", "space_group": "C2/c", "property": "refractive index and optical absorption", "method": {"name": "r²SCAN+rVV10 by independent particles, moved to HSE06's gap, without excitons, local fields, phonons or spin–orbit coupling", "program": "dft", "known_error": "In our tests on 54 crystals with direct gaps over 1.2 eV, it missed the refractive index measured below the gap by 3% on average, while Abbe numbers were about a quarter too high, and absorption near the edge was often only half the measured."}, "notes": ["If p, d or f levels of Tl form a band edge, spin–orbit coupling mixes them, which can brighten a weak or forbidden transition, though not one that parity forbids, and can shrink the spread between polarisations.", "The onsets share the error of HSE06's gap. In our tests on 56 compounds of Tl, Pb or Bi, HSE06 without spin–orbit coupling missed the measured gap by 0.5 eV on average, and was usually too wide.", "Coordinates of k are in the reciprocal axes of the conventional cell.", "The remaining notes are on the crystal's structure and ground state.", "The gap in r²SCAN+rVV10 is typically 20 to 30% too narrow, by our tests.", "With spin–orbit coupling a gap in r²SCAN+rVV10 is usually too narrow, so it needn't be nearer the real one than the gap without."], "caution": "Some of these results are doubtful; see the notes after them.", "values": {"refractive_index_at_long_wavelengths": 2.42, "electronic_permittivity": 5.83, "refractive_index_at_589_nm": 2.56, "refractive_index_at_589_nm_by_polarisation": {"along a": 2.54, "along b": 2.54, "perpendicular to the ab plane": 2.6}, "birefringence_at_long_wavelengths": 0.059, "birefringence_at_589_nm": 0.067, "abbe_number": null, "onset_of_direct_absorption_at_1_per_μm_eV": 3.15, "onset_above_band_gap_eV": 0.63, "onset_of_direct_absorption_at_10_per_μm_eV": 3.72, "direct_absorption_at_589_nm_per_μm": 0, "efficiency_of_an_ideal_solar_cell_0.5_μm_thick_by_direct_absorption_percent": 2.8}, "structure": {"cell": {"a": 10.259, "b": 10.257, "c": 15.133, "beta": 99.88}, "sites": [["Tl", "8f", 0.0361, 0.1881, 0.3886], ["Tl", "8f", 0.2155, 0.439, 0.1131], ["Al", "8f", 0.102, 0.1886, 0.6632], ["Al", "8f", 0.1453, 0.4357, 0.8378], ["S", "4e", 0, 0.4344, 0.25], ["S", "4e", 0, 0.9419, 0.25], ["S", "8f", 0.0437, 0.3124, 0.9287], ["S", "8f", 0.2062, 0.0631, 0.5748], ["S", "8f", 0.246, 0.1884, 0.2488]], "relaxed_in": "r²SCAN+rVV10", "starting_structure": "a calculated one from the Materials Project"}, "ground_state": {"method": "r²SCAN+rVV10", "program": "dft", "energy_above_hull_meV_per_atom": 0, "magnetic_order": "none"}, "notes_on_the_results": {"notes": ["Every transition is moved up by 0.36 eV, which makes the least direct gap 2.61 eV, as in HSE06. The band gap in HSE06 is 2.52 eV, and without phonons nothing is absorbed between the two.", "The transition across r²SCAN+rVV10's least direct gap, at a point near k = (0, 0.22, 0), is weak: its Kane energy 2|p|²/m is 0.02 eV, as a mean over polarisations. The first transition at that point whose mean Kane energy is 1 eV or more lies 1.06 eV higher.", "Direct absorption that is under 1 per μm, but can still matter in a thick piece, begins at the least direct gap of 2.61 eV.", "Some polarisation reaches 1 per μm at 3.13 eV, and at 3.40 eV all of them do, a spread of 0.27 eV. The first polarisation lies along b and the last perpendicular to the ab plane, 90° apart.", "Up to 10 eV, the mean ε₂, smoothed, has a peak of 10 at 5.6 eV.", "The mean index rises by 0.1222 from 656 to 486 nm, for an Abbe number of 12.8, which doesn't count, since the crystal absorbs at or near those wavelengths.", "Sunlight (AM1.5G) offers 5.9 mA/cm² above the band gap of 2.52 eV, of which a film 500 nm thick on a mirror, with no reflection at its front, absorbs 1.4 by direct transitions. With only the radiative loss of a perfect absorber with that gap, a film's efficiency would be 2.8%.", "Spin–orbit coupling, which is left out, narrows the least direct gap by 0.22 eV, and may move the onsets by as much.", "The remaining notes are on the crystal's structure and ground state.", "Learned potentials relaxed some other structures of this formula and put them higher, and DFT didn't calculate them, so one may still be lower."]}, "run_times": {"this_property": ["HSE06 single point with band energies (32 atoms, 16 k-points, bands at 5 k-points): 51 s on 32 vCPUs (AMD EPYC).", "r²SCAN+rVV10 single point with independent-particle optics, 2 runs (32 atoms, 24 k-points): 37 s (1 k-point for the optics, 55 empty bands) and 5.7 min (143 empty bands) on 16 vCPUs (AMD EPYC).", "Together these used 2.1 vCPU-hours."]}}